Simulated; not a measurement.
{"formula": "Rb2BeI4", "space_group": "P2_1/m", "property": "electric field gradients and quadrupole couplings", "method": {"name": "r²SCAN+rVV10", "program": "dft", "known_error": "In our tests on 74 crystals, 83 quadrupole couplings of various elements lay typically 10% from the measured ones, and within 25% four times in five, though small ones can be far off."}, "notes": ["The gradients are for atoms at rest. Vzz is the tensor's principal value of largest size. A coupling is the size of eQVzz/h, for the isotope's tabulated quadrupole moment Q (Stone, IAEA, INDC(NDS)-0833, 2021). A site's number counts its element's sites in the structure's order.", "Spin–orbit coupling is left out, which can move the gradients at and beside I. In our tests it moved some heavy elements' by next to nothing, and Bi's in Bi₂Se₃ by over half.", "The remaining notes are on the crystal's structure and ground state.", "The gap of a halide in r²SCAN+rVV10 is typically 25 to 35% too narrow, by our tests.", "With spin–orbit coupling a gap in r²SCAN+rVV10 is usually too narrow, so it needn't be nearer the real one than the gap without."], "structure": {"cell": {"a": 7.393, "b": 7.854, "c": 10.218, "beta": 109.68}, "sites": [["Rb", "2e", 0.1761, 0.25, 0.4035], ["Rb", "2e", 0.307, 0.25, 0.9669], ["Be", "2e", 0.6817, 0.25, 0.7773], ["I", "2e", 0.8463, 0.25, 0.0311], ["I", "2e", 0.9073, 0.25, 0.6516], ["I", "4f", 0.4784, 0.0021, 0.7155]], "relaxed_in": "r²SCAN+rVV10", "starting_structure": "a calculated one from the Open Quantum Materials Database"}, "values": {"sites": {"Rb1": {"Vzz_1e21_V_per_m2": 0.67, "asymmetry": 0.0, "isotope": "87Rb", "quadrupole_coupling_size_MHz": 2.17, "highest_NQR_line_MHz": 1.08}, "Rb2": {"Vzz_1e21_V_per_m2": -2.2, "asymmetry": 0.72, "isotope": "87Rb", "quadrupole_coupling_size_MHz": 7.11, "highest_NQR_line_MHz": 3.85}, "Be": {"Vzz_1e21_V_per_m2": 0.08, "asymmetry": 0.53, "isotope": "9Be", "quadrupole_coupling_size_MHz": 0.102, "highest_NQR_line_MHz": 0.053}, "I1": {"Vzz_1e21_V_per_m2": 29.3, "asymmetry": 0.1, "Vzz_axis": "towards a neighbouring Be", "isotope": "127I", "quadrupole_coupling_size_MHz": 488, "highest_NQR_line_MHz": 146}, "I2": {"Vzz_1e21_V_per_m2": 30.5, "asymmetry": 0.26, "Vzz_axis": "towards a neighbouring Be", "isotope": "127I", "quadrupole_coupling_size_MHz": 507, "highest_NQR_line_MHz": 150}, "I3": {"Vzz_1e21_V_per_m2": 26.8, "asymmetry": 0.02, "Vzz_axis": "towards a neighbouring Be", "isotope": "127I", "quadrupole_coupling_size_MHz": 446, "highest_NQR_line_MHz": 134}}}, "ground_state": {"method": "r²SCAN+rVV10", "program": "dft", "energy_above_hull_meV_per_atom": 0, "magnetic_order": "none"}, "notes_on_the_results": {"notes": ["By Löwdin's projections, I1's p orbital along the axis of Vzz holds 1.63 electrons, and the two across it 1.91 each on average; I2's p orbital along the axis of Vzz holds 1.62 electrons, and the two across it 1.91 each on average; I3's p orbital along the axis of Vzz holds 1.61 electrons, and the two across it 1.90 each on average. These counts move charge from anions to cations, so they compare only between sites with like neighbours, and to about 0.03 electron. In our tests such counts followed large changes of a gradient, but not always those of about 10%."]}, "run_times": {"this_property": ["r²SCAN+rVV10 single point with electric field gradients (14 atoms, 72 k-points): 7 s on 16 vCPUs (AMD EPYC).", "r²SCAN+rVV10 single point (14 atoms, 72 k-points): 27 s on 16 vCPUs (Intel Xeon).", "Together these used 9.1 vCPU-minutes."]}}